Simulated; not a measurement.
{"formula": "W3Mo3Al2", "space_group": "R32", "property": "optical response and colour of a metal", "method": {"name": "r²SCAN", "program": "dft", "known_error": "In our tests on 21 metals, its reflectance near 633 nm missed the measured one by 4 percentage points in the median, but by 19 to 28 in copper, TiN and AuAl₂, and in an earlier test by 38 in VN."}, "notes": ["The spectrum is that of independent particles, without local fields or spin–orbit coupling. The free electrons' damping isn't calculated, but taken as 0.1 eV. The transitions between bands are smeared by 0.1 eV, and their lifetimes, which would smooth peaks and dips, are left out.", "A reflectance is a flat surface's at normal incidence, and the colour is that of its mirror reflection in daylight. They and ε are means over polarisations. The film is free-standing and has that mean ε, and the sunlight is AM1.5G. The sphere is far smaller than the wavelength, and a value for a range is a mean over photon energy.", "The lowest plasmon is taken as the first energy at which ε₁ rises through zero with an ε₂ under 2, or under 5 if that zero is sharp. The strongest peak of energy loss can lie far higher. Over 8 eV ε₁ often grazes zero, so the plasmon can be many eV wide, and another zero could have counted. Its energy hasn't been tested against measurement."], "values": {"unscreened_plasma_energy_of_free_electrons_eV": 4.31, "polarisation_of_plasmon_and_onset": "none, as they are those of the mean ε", "lowest_plasmon_eV": 22.02, "interband_onset_eV": null, "reflectance_percent": {"450 nm": 56, "550 nm": 58, "633 nm": 58, "650 nm": 58}, "permittivity_at_633_nm": {"ε1": 6.7, "ε2": 31}, "interband_ε2": {"0.5 eV": 48, "0.75 eV": 50, "1 eV": 41, "1.25 eV": 45, "1.5 eV": 36, "2 eV": 31, "3 eV": 23, "5 eV": 15}, "colour_CIELAB": {"L*": 81, "a*": -1, "b*": 2, "C*": 2}, "sunlight_absorbed_by_an_opaque_piece_percent": 40, "daylight_through_a_10_nm_film_percent": 14, "width_of_hyperbolic_range_eV": 0.0, "absorption_of_a_small_sphere_in_water_um2_per_um3": {"400 to 700 nm": 9.2, "700 to 1350 nm": 3.5}, "mean_interband_ε2_from_800_to_2500_nm": 44}, "structure": {"cell": {"a": 7.014, "c": 8.587}, "sites": [["W", "9d", 0.2483, 0, 0], ["Mo", "9e", 0.7485, 0, 0.5], ["Al", "6c", 0, 0, 0.2518]], "relaxed_in": "r²SCAN", "starting_structure": "a calculated one from the Open Quantum Materials Database"}, "ground_state": {"method": "r²SCAN", "program": "dft", "energy_above_hull_meV_per_atom": 14, "magnetic_order": "none"}, "notes_on_the_results": {"notes": ["The mean ε₁ first rises through zero at 0.64 eV, but with an ε₂ of 56 that is too damped to count as a plasmon. The lowest zero that is sharp, or has little loss, is the plasmon at 22.02 eV.", "The mean ε₂ of the transitions between bands is already over 1 at 0.3 eV, the lowest energy that is looked at, so no onset is given. A clear window, in which it stays under 1 just above the plasmon, is looked for only where the plasmon lies under 5 eV.", "The absorption of a small sphere of it in water has no strong, clear peak between 0.5 and 5 eV, but rises to 33 μm² per μm³ by 5 eV. The sphere's plasmon needs ε₁ near −3.5 and a small ε₂.", "From 3.43 eV to 3.49 eV, ε₁ is negative for one polarisation and positive for another. But to count as hyperbolic it has to be larger in size than ε₂ in both, and no such range is 0.05 eV wide. Within that stretch it comes nearest at 3.45 eV, where ε is −0.36 + 22i across c and 0.43 + 22i along c."]}, "run_times": {"this_property": ["r²SCAN single point with independent-particle optics (8 atoms, 500 k-points, 116 bands, k·p interpolation between the k-points): 85 s on 4 vCPUs (AMD EPYC)."]}}